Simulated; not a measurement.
{"formula": "RbMnSn2Cl8", "space_group": "P-1", "property": "band gap", "method": {"name": "HSE06, without phonons or spin–orbit coupling, but for the values that name the coupling", "program": "dft", "known_error": "In our tests on 44 magnetic insulators of 3d metals, HSE06 missed the measured gap, mostly an edge of absorption, by 0.7 eV on average, and was usually too wide."}, "notes": ["The least direct gap is taken within one spin.", "HSE06's band edges were sought on its k-mesh, at points where the ground state's bands lie at or near their edges, and where its own levels pointed to a narrower gap. So a place that symmetry doesn't fix is usually taken from those bands, and is only rough.", "That is with the moments along c, and is only an estimate, since a magnet's band edges may be other states in the two methods.", "Coordinates of k are in the reciprocal axes of the conventional cell.", "The remaining notes are on the crystal's structure and ground state.", "r²SCAN+U+rVV10 can choose the wrong magnetic order, or give one to a crystal that really has none."], "caution": "The crystal's structure or ground state is in some doubt; see the notes after the results.", "values": {"band_gap_eV": 1.43, "gap_type": "between opposite spins", "valence_top_at": "zone-boundary point k = (0, 0.5, 0.5)", "conduction_bottom_at": "zone-boundary point k = (0.5, 0.5, 0.5)", "least_direct_gap_eV": 1.55, "least_direct_gap_at": "near k = (0.24, 0.49, −0.33)", "band_gap_with_spin_orbit_eV": 1.43, "sizes_of_the_largest_moments_within_atomic_spheres_μB": {"Mn": 3.74}}, "structure": {"cell": {"a": 6.443, "b": 6.41, "c": 8.424, "alpha": 84.61, "beta": 70.32, "gamma": 84.53}, "sites": [["Rb", "1a", 0, 0, 0], ["Mn", "1b", 0, 0, 0.5], ["Sn", "2i", 0.3917, 0.4453, 0.2639], ["Cl", "2i", 0.0852, 0.2705, 0.6207], ["Cl", "2i", 0.2025, 0.7686, 0.6266], ["Cl", "2i", 0.2415, 0.5239, 0.0078], ["Cl", "2i", 0.3664, 0.0577, 0.2247]], "relaxed_in": "r²SCAN+U+rVV10 (U = 1.7 eV on Mn)", "starting_structure": "a calculated one from the Alexandria database"}, "ground_state": {"method": "r²SCAN+U+rVV10", "program": "dft", "energy_above_hull_meV_per_atom": 122, "band_gap_eV": 0.7, "band_gap_with_spin_orbit_eV": 0.7, "magnetic_order": "ferromagnetic", "kind_of_order_is_decided_in_this_method": false}, "notes_on_the_results": {"notes": ["The valence top is in the minority spin, and the conduction bottom in the other.", "Spin–orbit coupling doesn't change the gap in r²SCAN+U+rVV10 on this structure, and so is taken not to change HSE06's.", "The remaining notes are on the crystal's structure and ground state.", "The crystal's relaxation moved far from the starting structure.", "The magnetic order is undecided, since the lowest states are too close to rank with confidence.", "The gap depends on the order: in r²SCAN+U+rVV10 and on the same k-points, another state, with opposed spins and no net moment, has a gap that is 0.06 eV wider."]}, "run_times": {"this_property": ["HSE06 single point with band energies (12 atoms, 24 k-points, bands at 6 k-points, spin-polarised): 45 s on 16 vCPUs (Intel Xeon)."]}}